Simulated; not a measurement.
{"formula": "K3NaSn3Se8", "space_group": "P4/nbm", "property": "relaxed structure and ground state", "method": {"name": "rev-vdW-DF2", "program": "VASP 6.6.1", "in_general": "The crystal is relaxed with density functional theory in VASP, a plane-wave PAW code, using rev-vdW-DF2, a nonlocal van der Waals functional, with spin. DFT starts from a learned potential's guess (PET-MAD or PET-OMat) where that lies near the starting structure, and from the starting structure too where the guess goes far. A few collinear magnetic orders are tried wherever a moment survives, and the relaxation keeps the starting symmetry unless such an order lowers it. All this is at 0 K, for perfectly ordered crystals, without zero-point energy, spin–orbit coupling or a Hubbard U. VASP gives the energies, forces and stresses, and our own optimiser moves the atoms and the cell, with the stress corrected for the finite cutoff."}, "values": {"volume_Å3_per_atom": 30.29, "density_g_per_cm3": 4.12, "formation_energy_eV_per_atom": -0.778, "band_gap_eV": 1.29, "least_direct_gap_eV": 1.29, "magnetic_order": "none"}, "structure": {"origin_choice": 2, "cell": {"a": 8.12, "c": 13.78}, "sites": [["K", "2a", 0.25, 0.25, 0], ["K", "4g", 0.25, 0.25, 0.2747], ["Na", "2c", 0.75, 0.25, 0], ["Sn", "2d", 0.75, 0.25, 0.5], ["Sn", "4h", 0.75, 0.25, 0.244], ["Se", "8m", 0.0647, 0.9353, 0.1445], ["Se", "8m", 0.0817, 0.9183, 0.6239]], "relaxed_in": "rev-vdW-DF2", "starting_structure": "a measured one from the Crystallography Open Database", "before_relaxation": {"space_group": "P4/nbm", "origin_choice": 2, "cell": {"a": 8.121, "c": 13.672}, "sites": [["K", "2a", 0.25, 0.25, 0], ["K", "4g", 0.25, 0.25, 0.2773], ["Na", "2c", 0.75, 0.25, 0], ["Sn", "2d", 0.75, 0.25, 0.5], ["Sn", "4h", 0.75, 0.25, 0.2458], ["Se", "8m", 0.0689, 0.9311, 0.1473], ["Se", "8m", 0.0858, 0.9142, 0.622]]}}, "measured": ["Measured at an unlisted temperature: a = 8.121 Å and c = 13.672 Å (Chen et al., Acta Crystallographica C, 2000; COD 2011406). The relaxed volume is 0.8% larger. In the measured cell, the relaxed fractional coordinates put every atom within 0.07 Å of its measured place."], "notes_on_the_results": {"notes": ["Relaxed K₃NaSn₃Se₈: space group P4/nbm, 30 atoms in the primitive cell, 30.29 Å³ per atom, 4.12 g/cm³", "Neighbours: K1 has 8 Se at 3.57 Å. K2 has 8 Se (4 at 3.33 and 4 at 3.47 Å). Na has 4 Se at 2.91 Å [NaSe₄ tetrahedron, angles 94 to 118°]. Sn1 and Sn2 have 4 Se at 2.53 to 2.66 Å [SnSe₄ tetrahedron, angles 93 to 116°]. Se1 has 1 Sn at 2.53 Å, 1 Na at 2.91 Å and 4 K (2 at 3.47 and 2 at 3.57 Å). Se2 has 2 Sn at 2.58 and 2.66 Å (85° apart) and 2 K at 3.33 Å. The shortest Na–Sn distance is 3.36 Å, Sn–Sn 3.53 Å and K–K 3.79 Å.", "Formation energy: −0.778 eV per atom, from bcc K (space group Im-3m), bcc Na (space group Im-3m), grey Sn (space group Fd-3m) and trigonal Se (space group P3_121).", "Magnetism: no moments survive from a start with parallel spins.", "Band gap (rev-vdW-DF2): 1.29 eV, direct, at Γ."]}, "run_times": {"this_calculation": ["The learned potential PET-MAD, first guess at the structure, which DFT may not use (30 atoms): 18 s on 4 vCPUs (AMD EPYC).", "VASP, rev-vdW-DF2 single point, 2 runs (30 atoms): 3.7 min (8 k-points, spin-polarised, light settings) and 5.0 min (36 k-points) on 32 vCPUs (AMD EPYC).", "The learned potential PET-OMat, finite-difference Hessian to precondition DFT's relaxation (30 atoms): 18 s on 4 vCPUs (AMD EPYC).", "VASP, rev-vdW-DF2 relaxation (30 atoms, 8 k-points, 4 steps): 6.9 min on 32 vCPUs (AMD EPYC).", "VASP, rev-vdW-DF2 single point with band energies (30 atoms, 18 k-points, bands at 69 k-points): 20 min on 32 vCPUs (Intel Xeon).", "Together these used 19 vCPU-hours."]}}